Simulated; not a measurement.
{"formula": "CsNpI6", "space_group": "R-3m", "property": "magnetic ground state among collinear orders", "method": {"name": "r²SCAN+rVV10", "program": "dft", "known_error": "On compounds of Ce, Yb and the actinides in our tests, it told rightly whether a magnet has a net moment or is an antiferromagnet in 29 of 41, and gave moments to 30 of 43 that have no magnetic order."}, "notes": ["The moments are spins alone, and a site's is that within a sphere whose radius is about 0.4 of its atom's shortest bond.", "The values with spin–orbit coupling rest on a further run, with no atom moved and the spins started along c. All the others leave it out. A small change in an actinide's spin doesn't show that the coupling matters little.", "The polarisation is averaged over about 0.1 eV.", "A partly filled 5f shell has several states in r²SCAN, and a calculation can end in one that is up to 0.1 eV per atom above the lowest, with another gap and another ranking of the magnetic orders.", "The moments on neptunium are the spins alone, without the orbital moment, which opposes the spin and is usually as large or larger. The real moments on neptunium, and their order, may be quite different, or they may vanish.", "r²SCAN+rVV10 can give a metal moments that are too large, or that the real one lacks, and can choose the wrong order."], "caution": "Some of these results are doubtful; see the notes after them.", "values": {"magnetic_order": "ferromagnetic", "kind_of_order_is_decided_in_this_method": false, "net_moment_μB_per_formula_unit": 2.23, "magnetisation_T": 0.071, "site_moments_μB": {"Np": 3.04, "I": -0.12}, "spin_polarisation_at_fermi_level_percent": 49, "with_spin_orbit": {"sizes_of_spin_moments_μB": {"Np": 2.84}, "net_spin_moment_μB_per_formula_unit": 2.1}, "without_it_on_the_same_k_points": {"sizes_of_spin_moments_μB": {"Np": 3.04}, "net_spin_moment_μB_per_formula_unit": 2.12}, "list_of_orders_from_another_structure_or_filling": [{"order": "spins opposed in 1/3 of the Np–Np pairs at 7.33 Å", "energy_meV_per_magnetic_atom": -52}, {"order": "spins opposed in all of the Np–Np pairs at 7.33 Å", "energy_meV_per_magnetic_atom": -38}, {"order": "spins opposed in 5/6 of the Np–Np pairs at 7.33 Å", "energy_meV_per_magnetic_atom": -6.7}, {"order": "spins opposed in 2/3 of the Np–Np pairs at 7.33 Å", "energy_meV_per_magnetic_atom": -5.7}, {"order": "parallel spins", "energy_meV_per_magnetic_atom": 0}]}, "structure": {"cell": {"a": 11.009, "c": 10.515}, "sites": [["Cs", "3a", 0, 0, 0], ["Np", "3b", 0, 0, 0.5], ["I", "18h", 0.1255, 0.8745, 0.6646]], "relaxed_in": "r²SCAN+rVV10", "starting_structure": "a calculated one from the Alexandria database"}, "ground_state": {"method": "r²SCAN+rVV10", "program": "dft", "energy_above_hull_meV_per_atom": 91}, "notes_on_the_results": {"notes": ["By their coarse meshes of k-points, the list's energies can be several meV off.", "The magnetic order is undecided, since the lowest states are too close to rank with confidence. One of them has opposed spins and no net moment, and the values are for another.", "This is the lowest state found from eight collinear starts. The list's distances and energies, per Np, are from rougher runs with fewer k-points, on the structure to which parallel spins first relaxed. With the two compared states relaxed and with the full k-points, the best other state lies 3.2 meV per Np higher. The list leaves out the state without moments, which lies at +1131.", "Parallel spins gain 141 meV per Np on leaving the crystal's symmetry, under which the electrons share a degenerate level's orbitals equally. That comes from filling some of those orbitals rather than others, together with the distortion, and mostly from the filling if the atoms hardly move.", "Spin–orbit coupling, which the search of orders leaves out, splits an f shell's levels by itself, so the real crystal may gain nothing by distorting.", "The list is from before parallel spins gained 141 meV per Np, so its differences hold much of that gain, and aren't couplings of the spins.", "It isn't a half-metal: the minority spin has a gap of 1.67 eV, but the Fermi level lies 0.23 eV below it. r²SCAN puts the filled 5f levels of neptunium too high and the empty ones too low, which can close a gap, and then makes its magnetic order and spin polarisation unreliable. Such salts are usually insulators, so the real crystal may well have a gap.", "Spin–orbit coupling takes the ground state's density of states at the Fermi level from 0.36 to 0.47 per eV per atom."]}}